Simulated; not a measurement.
{"formula": "CsRbBrCl", "space_group": "F-43m", "property": "band gap", "method": {"name": "HSE06, without phonons or spin–orbit coupling, but for the values that name the coupling", "program": "dft"}, "structure": {"cell": {"a": 8.188}, "sites": [["Cs", "4a", 0, 0, 0], ["Rb", "4b", 0.5, 0.5, 0.5], ["Br", "4c", 0.25, 0.25, 0.25], ["Cl", "4d", 0.75, 0.75, 0.75]], "relaxed_in": "r²SCAN+rVV10", "starting_structure": "a calculated one from the Alexandria database"}, "values": {"band_gap_eV": 6.04, "gap_type": "indirect, but nearly direct", "valence_top_at": "X", "conduction_bottom_at": "Γ", "least_direct_gap_eV": 6.07, "least_direct_gap_at": "Γ", "band_gap_with_spin_orbit_eV": 5.95}, "ground_state": {"method": "r²SCAN+rVV10", "program": "dft", "energy_above_hull_meV_per_atom": 24, "band_gap_eV": 5.48, "magnetic_order": "none"}, "notes_on_the_results": {"notes": ["The gap with spin–orbit coupling is HSE06's, less the 0.09 eV that the coupling takes from the gap in r²SCAN on this structure."], "on_the_method": {"known_error": "In our tests on 19 halides to which it gave over 6 eV, HSE06 was 2 eV narrower than the measured gap on average."}}, "run_times": {"this_property": ["HSE06 single point (4 atoms, 4×4×4 k-mesh): 6 s on 16 vCPUs (Intel Xeon).", "r²SCAN single point, 2 runs (4 atoms): 5 s (4×4×4 k-mesh) and 6 s (7×7×7 k-mesh) on 4 vCPUs (Intel Xeon).", "r²SCAN single point with band energies, 2 runs (4 atoms, 4×4×4 k-mesh): 5 s (bands at 12 k-points) and 8 s (bands at 33 k-points) on 4 vCPUs (Intel Xeon).", "r²SCAN+SOC single point with band energies (4 atoms, 4×4×4 k-mesh, with a search for the band edges over many further k-points): 9 s on 16 vCPUs (Intel Xeon).", "Together these used 5.6 vCPU-minutes.", "Of these, the runs added for a study of the band edges with spin–orbit coupling (methods run: r²SCAN, r²SCAN+SOC) used 4.0 vCPU-minutes.", "A calculation may also rest on runs that weren't added for it."]}}